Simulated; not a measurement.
{"formula": "PbCrTeO6", "space_group": "C2", "property": "magnetocrystalline anisotropy and orbital moments", "method": {"name": "r²SCAN with spin–orbit coupling, in the projected form, by second variation", "program": "dft", "known_error": "Our tests hardly cover such a crystal, and so don't give its error. r²SCAN has no unique form for spins that can tilt. On 60 random magnets with small cells, in the DFT code but with older PAW data and coarser k-meshes, the spin–orbit part in its multicollinear form, which we trust less, differed from the projected form's by a median of 21%, and had the other sign for 6. In the projected form, second variation came within 10% of self-consistent runs for 56 of the 58 of those that had both."}, "notes": ["These values belong to the calculated collinear order, which may well not be the real one, and another order would have others.", "In the calculated order, spins are opposed in half of the Cr–Cr pairs at 5.11 Å and in all at 5.19 Å. The real crystal's pattern can be another.", "With so heavy an element, second variation can be a third off a self-consistent result.", "The anisotropy is for 0 K, and includes the dipolar energy. We haven't tested the orbital moments against measurements.", "An element's sites are numbered as they come in the structure.", "The remaining notes are on the crystal's structure and ground state.", "r²SCAN can choose the wrong magnetic order, or give one to a crystal that really has none."], "caution": "Some of these results are doubtful; see the notes after them.", "structure": {"cell": {"a": 5.195, "b": 8.806, "c": 5.386, "beta": 91.21}, "sites": [["Pb", "2a", 0, 0, 0], ["Cr", "2b", 0, 0.6675, 0.5], ["Te", "2b", 0, 0.3258, 0.5], ["O", "4c", 0.1176, 0.4936, 0.6988], ["O", "4c", 0.1919, 0.1837, 0.7019], ["O", "4c", 0.1927, 0.7955, 0.7009]], "relaxed_in": "r²SCAN", "starting_structure": "a calculated one from the Alexandria database"}, "values": {"anisotropy_constant_MJ_per_m3": 0.034, "anisotropy_energy_meV_per_magnetic_atom": 0.026, "easy_axis": "[0.46 0.19 1]", "hard_axis": "[1 0.01 −0.41]", "direction_is_clear_of_the_known_error": false, "orbital_moments_μB": {"spins along [0.46 0.19 1]": {"Cr": -0.033}, "spins along [−0.21 1 −0.43]": {"Cr": -0.032}}}, "ground_state": {"method": "r²SCAN", "program": "dft", "energy_above_hull_meV_per_atom": 18, "magnetic_order": "antiferromagnetic"}, "notes_on_the_results": {"notes": ["These values may be far off, even in sign, since it is an insulator whose Cr has 2 of one spin's d orbitals, and none of the other's, over 80% full.", "Spin–orbit coupling is added to the collinear state by second variation. In r²SCAN the spin moments within atomic spheres are Cr ±1.65, O3 ±0.05 μB. Without spin–orbit coupling, and on a rough k-mesh, the gap is about 0.8 eV.", "The easiest direction comes out as [0.46 0.19 1]. Spins along [−0.21 1 −0.43] cost 0.0259 meV per magnetic atom more, and along [1 0.01 −0.41], the hardest, 0.1770. The barrier between the first two is K = 0.0337 MJ/m³. K is less than semilocal functionals usually miss by in an insulator, so which direction is easier isn't settled. The order has less symmetry than the crystal, and this is for the domain whose spins are reversed by the shortest step along [1 −1 0] and kept by that along [110].", "In meV per magnetic atom, the energy along [−0.21 1 −0.43] less that along [0.46 0.19 1] is made of +0.0222 from spin–orbit coupling in second variation and +0.0037 from the dipolar fields between the atoms (without a sample's shape). Half the change in each element's spin–orbit energy is Pb +0.0116, Cr +0.0189, Te −0.0020, O −0.0056. That splits what two elements cause together equally between them, and would add up to the first part if second order were exact.", "Orbital moments are means over a site's atoms, projected on orthogonalised (Löwdin) atomic orbitals, in second variation, and positive where parallel to the atom's spin.", "The dipolar part is summed over the spin density of the run without spin–orbit coupling. It leaves out each atom's field on itself, taking an atom to be all the points that lie nearest to it. With touching spheres as the atoms, it would be +0.0044 meV per magnetic atom, in place of +0.0037.", "In its projected form, r²SCAN sees the spin density only along the direction that is being tested, so a tilt of the spins away from that direction has no exchange field.", "The finest k-mesh has 512 points, with a smearing of 0.05 eV. The directions are compared by their free energies at that smearing. The PAW data and the cutoff, of 594 eV, are the defaults of the DFT code.", "The remaining notes are on the crystal's structure and ground state.", "Without a U, the gap in r²SCAN of a compound with moments on an open d shell can be several times too narrow."]}, "run_times": {"this_property": ["r²SCAN single point (18 atoms, 64 k-points, spin-polarised): 14 s on 8 vCPUs (Intel Xeon).", "NumPy and SciPy, dipolar sum over the spin density: 5 s on 8 vCPUs (Intel Xeon).", "r²SCAN single point with force-theorem magnetic anisotropy, continued from the converged state, 2 runs (18 atoms, 64 k-points, spin-polarised): 65 s and 4.6 min (512-point k-mesh for the non-self-consistent bands) on 8 vCPUs (Intel Xeon).", "Together these used 48 vCPU-minutes."]}}